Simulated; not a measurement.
{"formula": "Rb6BaCl8", "space_group": "Fm-3m", "property": "band gap", "method": {"name": "HSE06, without phonons or spin–orbit coupling, but for the values that name the coupling", "program": "dft"}, "values": {"band_gap_eV": 6.46, "gap_type": "direct", "valence_top_at": "Γ", "conduction_bottom_at": "Γ", "least_direct_gap_eV": 6.46, "band_gap_with_spin_orbit_eV": 6.42}, "structure": {"cell": {"a": 13.141}, "sites": [["Rb", "24d", 0, 0.25, 0.25], ["Ba", "4a", 0, 0, 0], ["Cl", "8c", 0.25, 0.25, 0.25], ["Cl", "24e", 0.231, 0, 0]], "relaxed_in": "r²SCAN+rVV10", "starting_structure": "a calculated one from the Alexandria database"}, "ground_state": {"method": "r²SCAN+rVV10", "program": "dft", "energy_above_hull_meV_per_atom": 43, "band_gap_eV": 5.68, "magnetic_order": "none"}, "notes_on_the_results": {"notes": ["The gap with spin–orbit coupling is HSE06's, less the 0.04 eV that the coupling takes from the gap in r²SCAN on this structure."], "on_the_method": {"known_error": "In our tests on 19 halides to which it gave over 6 eV, HSE06 was 2 eV narrower than the measured gap on average."}}, "run_times": {"this_property": ["HSE06 single point with band energies (15 atoms, 2×2×2 k-mesh, bands at 1 k-point): 8 s on 16 vCPUs (AMD EPYC).", "r²SCAN single point, 2 runs (15 atoms): 5 s (16 k-points) and 11 s (4×4×4 k-mesh) on 4 vCPUs.", "r²SCAN single point with band energies, 2 runs (15 atoms, 16 k-points): 11 s (bands at 6 k-points) and 38 s (bands at 22 k-points) on 4 vCPUs (Intel Xeon).", "r²SCAN+SOC single point with band energies (15 atoms, 16 k-points, with a search for the band edges over many further k-points): 9 s on 16 vCPUs (AMD EPYC).", "Together these used 8.9 vCPU-minutes.", "Of these, the runs added for a study of the band edges with spin–orbit coupling (methods run: r²SCAN, r²SCAN+SOC) used 6.7 vCPU-minutes.", "A calculation may also rest on runs that weren't added for it."]}}